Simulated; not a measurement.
{"formula": "ZnInGaO4", "space_group": "R3m", "property": "point defect", "of": {"defect": "Sn on Ga's site"}, "method": {"name": "HSE06 supercell at one k-point, with the atoms relaxed from where r²SCAN left them after a search in PBEsol, and corrected for its size, with r²SCAN's changes of energy in a larger supercell of 175 atoms", "program": "VASP 6.6.1, with our DFT code for the band gap and the permittivities, and pydefect 0.10.1 for the correction", "known_error": "Twenty donors' levels were 0.13 eV from measured ones on average, but the eight deeper than 0.1 eV were 0.3 off and the worst 1.2; those tests had no larger supercell and no relaxation in the hybrid. This method failed a later check on impurities of many sorts, though it would have passed without the cases in Ge. It missed 11 of 52 measured levels, and we allowed at most a fifth. With each missed one put at a band edge, it was off by 17% of the gap on average, and a guess of mid-gap by 24%. That leaves out 54 more, which it hadn't settled or hadn't been run for. Of the 33 in hosts other than Ge it missed 2, and was off by 9%, against that guess's 24%."}, "notes": ["Charges from +1 to −1 were calculated, in a supercell of 63 atoms whose images lie 9.9 Å apart. There, at one mean-value k-point, away from Γ, VASP relaxed nine defect structures with PBEsol, and then, with r²SCAN, the best at each charge that the defect held. A relaxation stops, often at its first step in the second functional, once it is predicted to gain under 4 meV more in the first or 8 meV in the second, and that gain is counted. One that runs out of steps may have up to 50 meV left. The size correction (after Kumagai and Oba) uses a static permittivity of 9.4 to 13.0 by axis.", "A DX centre isn't ruled out, since the search has missed that deep state of charge −1 in other such donors. Only the nearest neighbours are listed, so longer bonds may be left out.", "The remaining notes are on the crystal's structure and ground state.", "The gap of an oxide of Zn, Cd, In or tetravalent Sn in r²SCAN is often half the real one."], "caution": "Some of these results are doubtful; see the notes after them.", "structure": {"cell": {"a": 3.311, "c": 25.764}, "sites": [["Zn", "3a", 0, 0, 0], ["In", "3a", 0, 0, 0.2157], ["Ga", "3a", 0, 0, 0.4316], ["O", "3a", 0, 0, 0.0977], ["O", "3a", 0, 0, 0.3553], ["O", "3a", 0, 0, 0.5074], ["O", "3a", 0, 0, 0.9235]], "relaxed_in": "r²SCAN", "starting_structure": "a calculated one from the Materials Project"}, "values": {"host_band_gap_eV": 3.03, "stable_charges": [1, 0], "further_charges_may_be_stable": true, "transition_levels": [{"charges": "+1/0", "above_valence_band_eV": 3.0, "below_conduction_band_eV": 0.03, "kind": "shallow donor"}]}, "ground_state": {"method": "r²SCAN", "program": "our DFT code", "energy_above_hull_meV_per_atom": 22, "magnetic_order": "none"}, "notes_on_the_results": {"notes": ["VASP then relaxed the perfect cell and two of the defect's structures in HSE06, on the same lattice. The perfect cell's atoms moved by up to 0.02 Å, which gained 0.02 eV, and the defect's structures were given the same moves beforehand. The valence-band top is the perfect cell's highest level, moved by r²SCAN's step from its k-point to the true top. The gap of 3.03 eV is HSE06's by our DFT code on r²SCAN's structure, plus the 0.02 eV by which relaxing widened it at the cell's k-point.", "With r²SCAN, VASP also relaxed the states that are stable or nearly so in a larger supercell, of 175 atoms whose images lie 12.8 Å apart, and corrected them likewise. That changed their energies by −0.02 eV at +1. HSE06 wasn't run in that cell, and its energies at those charges are given the same changes.", "As the Fermi level rises through the gap, the defect's charge goes from +1 to 0. (+1/0) is shallow: no deeper state of its electron was found, and a hydrogen-like model with a calculated band mass of 0.23 free-electron masses binds it by roughly 0.029 eV. No negative state was found to be stable in the gap.", "Counting from the valence-band top, the study from r²SCAN's energies, in HSE06's gap of 3.01 eV on r²SCAN's structure, has (+1/0) shallow, about 0.029 eV from the conduction-band bottom by a hydrogen-like model.", "At a charge of +1, it has 5 O at 1.97 to 2.01 Å, where Ga had 5 O at 1.91 to 1.97 Å.", "In HSE06 some of the charge is in a band at a charge of 0, so that state is left out.", "The defect's own relaxation in HSE06 gained 0.01 eV at +1.", "These further numbers aren't settled. A state at a charge of 0 isn't counted, since some of the charge is in a band. If it is counted, then by HSE06's own states, at +1 and 0, (+1/0) lies 0.45 eV inside the conduction band. The energy of so spread an electron depends on the cell. At its one k-point, the perfect crystal's lowest empty level lies 0.98 eV above the conduction-band bottom, and the electron gains up to 0.18 eV by exchange with itself.", "A shallow level's depth isn't the hybrid's own, since the model takes its mass and permittivity from the study in r²SCAN. HSE06 often makes so wide a gap too narrow, by a few tenths of an eV or, in the widest, by over 2 eV, so levels may lie further from one edge or both than is given, and one just inside the true gap may be missed."]}, "run_times": {"this_property": ["Our DFT code, r²SCAN single point (7 atoms, 121 k-points): 4 s on 4 vCPUs (AMD EPYC).", "Our DFT code, HSE06 single point with band energies (7 atoms, 121 k-points, bands at 3 k-points): 31 s on 16 vCPUs (AMD EPYC).", "Our DFT code, r²SCAN single point with band energies (7 atoms, 432 k-points, bands at 4 k-points): 5 s on 4 vCPUs (AMD EPYC).", "Our DFT code, r²SCAN DFPT Γ-point phonons, permittivity and Born charges with their ground state (7 atoms, 256 k-points, 256-point k-mesh for the density and further k-points of its own for the field's response): 15 s on 16 vCPUs (AMD EPYC).", "pydefect, finite-size charge corrections, 10 runs: 3 s each on 4 vCPUs, summing to 30 s.", "Its runs, timed or not, include those on the perfect crystal, and the semilocal search for the defect's structures."]}}